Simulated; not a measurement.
{"formula": "La8Rh3Ir", "space_group": "Cm", "property": "orbital make-up of the electronic states", "method": {"name": "r²SCAN, with Löwdin's projections of the states", "program": "our DFT code", "known_error": "In our tests on 61 crystals, our DFT code and VASP agreed within 0.05 eV on a centre and 1 point on a share nine times in ten, but another choice of orbitals often changes a share by 10 to 60% of itself, and typically moves a centre by 0.1 eV, or by 0.3 for an early metal's d and 0.7 for a metal's p."}, "notes": ["Our DFT code projects the states on free atoms' orbitals, made orthogonal by Löwdin's method, and our own script averages over energy, so counts and shares are approximate.", "A shell's centre is the mean energy of the middle 80% of its filled states, over all its element's atoms, and its marks are the means around their 10% and 90% points. Its count includes its share of the bonds, so a formally empty shell has one too.", "Energies are from the Fermi level, and states are counted down to −12 eV, or −17 for La 5d. A shell may have gaps between its marks, so its centre is a mean and needn't be a level. Weight in a distant band can pull a mark far out, and the centre too.", "Densities of states are of both spins, and are converged to about 5%, except beside narrow peaks and in dips. Those at the Fermi level are averaged over about 0.1 eV, so beside a steep edge they take in its tail.", "The rest of the states lies in shells that aren't named, such as most elements' outer s, or in no orbital, as between the atoms. Most metals' empty p shells aren't projected on, so their neighbours' counts and shares take in part of that weight.", "The d shell of La is wide enough to take in part of the neighbours' states, so its weight in the filled states and at the Fermi level can be too high.", "The f shell of La is empty in the free atom, so its count is mixed in from other states, and its weight in the filled states and at the Fermi level depends much on the projection.", "These states are calculated without spin–orbit coupling, which would split Ir 5d."], "caution": "The crystal's structure or ground state is in some doubt; see the notes after the results.", "values": {"filled_shells": {"La 5d": {"electrons_per_atom": 2.1, "centre_eV": -1.78, "lower_mark_eV": -3.5, "upper_mark_eV": -0.2}, "La 4f": {"electrons_per_atom": 0.2, "centre_eV": -2.08, "lower_mark_eV": -3.4, "upper_mark_eV": -0.2}, "Rh 4d": {"electrons_per_atom": 8.3, "centre_eV": -2.75, "lower_mark_eV": -3.5, "upper_mark_eV": -2.0}, "Ir 5d": {"electrons_per_atom": 7.9, "centre_eV": -2.88, "lower_mark_eV": -3.6, "upper_mark_eV": -2.1}}, "states_at_the_fermi_level_per_eV_per_atom": 0.93, "mean_states_per_eV_per_atom_in_ranges_from_the_fermi_level": {"−1.5 to 0 eV": 0.68, "−0.3 to 0 eV": 0.87, "0 to 0.3 eV": 0.9, "0 to 1.5 eV": 1.31}, "shares_at_the_fermi_level_percent": {"La 5d": 71, "La 4f": 6, "Rh 4d": 4, "Ir 5d": 1, "the rest": 18}, "states_at_the_fermi_level_per_eV_per_atom_of_its_element": {"La 5d": 0.99, "La 4f": 0.087, "Rh 4d": 0.15, "Ir 5d": 0.14}}, "structure": {"cell": {"a": 14.398, "b": 8.627, "c": 6.462, "beta": 108.2}, "sites": [["La", "2a", 0.0011, 0, -0.0006], ["La", "2a", 0.2418, 0, 0.4375], ["La", "2a", 0.5, 0, 0], ["La", "2a", 0.742, 0, 0.4363], ["La", "4b", 0.0414, 0.2493, 0.5531], ["La", "4b", 0.2838, 0.2504, 0.989], ["Rh", "2a", 0.6618, 0, 0.8142], ["Rh", "4b", 0.1217, 0.2518, 0.1747], ["Ir", "2a", 0.1601, 0, 0.8056]], "relaxed_in": "r²SCAN", "starting_structure": "a calculated one from the Alexandria database"}, "ground_state": {"method": "r²SCAN", "program": "our DFT code", "energy_above_hull_meV_per_atom": 48, "magnetic_order": "none"}, "notes_on_the_results": {"notes": ["Within 1.5 eV of the Fermi level the density of states, per eV and atom and averaged over about 0.1 eV, is highest (1.88) at +1.45 eV. Within 1.5 eV of the Fermi level it is lowest (0.43) at −1.35 eV.", "The remaining notes are on the crystal's structure and ground state.", "Started from a learned potential's guess instead, DFT relaxes the crystal into another form, with space group C2/m and 32.41 Å³ per atom, which is 37 meV per atom lower, and which the energy above the hull doesn't count."]}, "run_times": {"this_property": ["Our DFT code, r²SCAN single point with density of states (12 atoms, 150 k-points, 891-point k-mesh for the density of states): 1.9 min on 16 vCPUs (AMD EPYC)."]}}